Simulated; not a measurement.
{"material": "amorphous SiO₂/largely crystalline HfO₂ with an oxide layer of 75% V and 25% Mg", "family": "dipole layers between amorphous silica and largely crystalline hafnia", "design": {"dopant": "Mg", "codopant": "V", "share": 75}, "added_cations_1e14_per_cm2": {"Mg": 1.81, "V": 5.44}, "method": "Learned potentials made this structure. NEP89 quenched the two films, and PET-MAD relaxed them, and then, with every mass set to 25 u, melted the middle of the stack at 5000 K, held it at 3200 K for 4.5 ps, cooled it to 1400 K in 9 ps and then to 100 K, and relaxed it. r²SCAN at 500 eV (PAW, Γ point, dipole correction) then relaxed it for up to 12 steps, towards 0.12 eV/Å. Atoms tagged 0 stayed where the potentials put them, and those tagged 2 moved as one body. The undoped stacks' and crystalline oxides' values were calculated beforehand in the DFT code, with the same PAW files. A threshold shift is the vacuum step of a blank, which is the same stack with a layer of HfO₂, less this stack's.", "check_against_measurements": "This method missed its check: for six elements, differences between mean shifts were 0.32 V off, where 0.25 was allowed and predicting no change gives 0.44. That supports a large change's direction, and not its size. The other quantities are unchecked. No measured shift was compared for V.", "limits": "There is no silicon channel, gate metal or fixed charge, and the layer was put at the interface by hand. The potentials have no explicit long-range electrostatics. PET-MAD's energies favour large dipoles more than r²SCAN's do, so it probably exaggerates differences between layers. The slab's free faces can set its gap. The melt's height is fixed by an assumed volume for each oxide, which the added thickness mostly repeats.", "note": "This is one small glass. Its step scatters from glass to glass by 0.6 to 1.2 V, depending on the layer, so only the mean of many is a prediction. A state's shares are as the DFT code divides it among the atoms, and another division would give other shares.", "zero_of_the_shifts": "The blank only adds HfO₂ to HfO₂, which should shift nothing, yet its vacuum step lies 0.26 ± 0.05 V from that of the stack with no layer, for an unknown cause. So the zero of these shifts is unsure by about that much, and those from the blank were mostly more negative than the measured ones. This layer's mean shift is negative from the blank and positive from the stack with no layer, so the calculation doesn't show which way it moves a threshold.", "threshold_shift_of_all_cells_V": {"mean": -0.154, "standard_error": 0.07, "cells": 122, "mean_from_the_stack_with_no_layer": 0.121}, "r2SCAN": {"vacuum_step_hafnia_less_silica_eV": -1.569, "slab_gap_eV": 2.137, "highest_filled_state_shares": {"O": 0.94, "Si": 0.04, "Hf": 0.0, "V": 0.0, "Mg": 0.01}, "lowest_empty_state_shares": {"O": 0.24, "Si": 0.01, "Hf": 0.01, "V": 0.74, "Mg": 0.0}, "threshold_shift_V": 0.514, "largest_force_left_eV_per_angstrom": 0.096, "dopants": {"Mg": {"effective_coordination_number": 3.26, "oxygen_bond_angstrom": 1.905, "share_of_its_oxygens_on_Si": 0.43, "share_of_its_oxygens_on_Hf": 0.29}, "V": {"effective_coordination_number": 3.63, "oxygen_bond_angstrom": 1.701, "share_of_its_oxygens_on_Si": 0.11, "share_of_its_oxygens_on_Hf": 0.37}}, "Si_O_Si_bridges": 46, "oxygens_on_one_Si": 4, "O_O_bonds": 0}, "structure_from_the_learned_potentials": {"cell_angstrom": [10.5, 10.5, 30.0], "elements": "O Si O O O Si Si Si Si O O Si O O Si O O Si O O O Si O O O O O Si Si Si O O O O O Si O Si O Si O O O Si Si O O O Si Si O O Si O Si O O O O O O Si O O Si O O O O O O Si Hf O O Hf O Hf O Hf O O Hf O Hf O O O O O Hf Hf Hf O O Hf O O O Hf O Hf O Hf O O O O Hf Hf Hf Hf O Hf O O O Hf O O O O O Hf O Hf O O O O Hf O O O O Hf O O O O O Hf O O V O O O O O O O O O O O O V V V Mg O O O O O Mg V V", "tags": "0001011010000111101011011110001101000101110000011001111010000110010101112222112111222211111122212211222211112211122221122121221111122111212222111111111111111111111111111", "positions_angstrom": [[9.705, 2.914, 5.501], [5.353, 4.503, 6.912], [2.316, 9.972, 6.025], [6.14, 3.732, 10.814], [0.91, 6.389, 7.841], [9.159, 6.425, 12.084], [5.255, 10.479, 11.994], [0.956, 6.766, 6.242], [1.598, 7.095, 11.858], [6.154, 0.969, 8.107], [7.594, 1.298, 5.939], [10.492, 2.656, 8.651], [0.578, 3.699, 7.556], [7.386, 8.826, 10.104], [4.931, 2.692, 11.098], [1.523, 7.262, 10.24], [1.072, 0.322, 12.75], [9.18, 1.547, 6.277], [5.28, 10.157, 10.388], [6.654, 5.392, 6.532], [1.054, 3.722, 11.853], [2.266, 9.971, 12.041], [1.204, 1.643, 9.029], [9.835, 0.954, 14.522], [8.139, 7.44, 12.926], [2.527, 4.408, 17.096], [9.102, 4.774, 12.192], [7.882, 5.614, 7.538], [3.874, 9.891, 6.562], [2.011, 6.292, 9.027], [0.146, 6.853, 12.52], [6.352, 6.312, 10.153], [5.508, 2.968, 6.394], [2.575, 5.84, 12.161], [10.183, 0.298, 5.928], [0.75, 9.684, 6.491], [4.953, 0.424, 5.859], [7.608, 7.327, 9.77], [9.308, 1.839, 7.876], [2.407, 4.442, 11.35], [10.136, 0.084, 10.356], [3.658, 3.485, 11.685], [0.666, 5.363, 5.419], [6.073, 1.426, 6.541], [3.725, 6.947, 6.724], [9.153, 5.271, 6.693], [5.13, 4.514, 8.533], [2.26, 4.84, 9.755], [9.979, 3.528, 11.568], [10.303, 4.247, 6.234], [4.221, 5.457, 6.267], [9.844, 3.363, 9.959], [0.944, 0.094, 9.474], [8.855, 10.057, 12.605], [6.315, 4.783, 9.617], [3.804, 10.355, 8.126], [9.517, 2.11, 12.24], [2.442, 7.147, 5.788], [4.506, 8.368, 6.487], [0.769, 9.697, 8.124], [0.193, 8.203, 6.025], [7.794, 8.987, 13.359], [2.19, 10.144, 10.436], [7.91, 7.113, 8.188], [4.909, 0.551, 9.076], [2.158, 8.436, 12.519], [7.689, 4.542, 8.759], [4.411, 1.949, 9.749], [3.37, 6.848, 8.321], [3.745, 10.38, 12.553], [8.929, 6.733, 10.53], [10.02, 0.728, 12.922], [0.909, 6.515, 24.143], [0.901, 2.512, 22.574], [0.909, 5.038, 22.759], [4.407, 1.261, 24.155], [8.101, 8.706, 18.545], [2.531, 9.941, 19.114], [2.659, 5.364, 24.575], [0.96, 2.181, 20.424], [0.825, 6.014, 18.921], [1.876, 3.806, 14.591], [6.157, 3.924, 23.049], [6.159, 0.112, 24.581], [0.906, 1.257, 24.154], [7.905, 10.291, 22.76], [9.673, 1.116, 20.668], [2.632, 3.634, 20.892], [2.48, 8.884, 20.896], [2.635, 6.347, 20.636], [6.104, 4.934, 19.235], [4.398, 2.339, 20.493], [7.908, 6.513, 24.145], [4.404, 7.761, 22.567], [0.907, 10.293, 22.753], [9.671, 4.87, 19.369], [2.656, 2.554, 24.529], [7.902, 2.514, 22.569], [2.835, 1.084, 20.383], [9.716, 10.175, 19.174], [6.16, 7.804, 24.522], [7.907, 1.262, 24.153], [4.408, 10.289, 22.766], [2.657, 3.922, 23.053], [9.587, 3.619, 20.941], [3.094, 8.92, 17.248], [6.002, 1.125, 20.43], [4.674, 7.066, 15.736], [6.157, 9.176, 23.05], [9.656, 9.178, 23.039], [6.262, 10.034, 19.111], [2.607, 4.858, 19.124], [0.921, 0.779, 18.89], [4.408, 6.508, 24.15], [2.651, 7.806, 24.52], [9.65, 2.558, 24.531], [7.903, 7.764, 22.56], [0.878, 7.447, 20.436], [9.655, 6.317, 20.809], [9.658, 5.369, 24.573], [4.407, 5.037, 22.76], [1.354, 1.714, 16.331], [9.658, 7.809, 24.51], [4.348, 7.43, 20.466], [4.404, 2.51, 22.57], [2.656, 9.175, 23.045], [9.304, 2.615, 16.601], [4.018, 2.439, 15.678], [7.414, 6.932, 16.344], [6.52, 8.975, 20.802], [7.959, 7.463, 20.411], [9.659, 0.114, 24.571], [6.158, 5.362, 24.573], [7.919, 0.752, 18.915], [4.422, 3.6, 18.991], [7.887, 2.178, 20.447], [2.653, 0.112, 24.574], [4.422, 9.128, 19.432], [7.907, 5.041, 22.757], [0.91, 7.763, 22.556], [6.154, 2.555, 24.524], [9.656, 3.926, 23.054], [7.894, 3.49, 18.911], [9.587, 8.879, 20.832], [6.075, 5.893, 15.898], [6.142, 6.427, 20.684], [7.92, 9.131, 14.973], [0.824, 3.546, 19.017], [4.533, 10.159, 15.344], [5.608, 1.578, 12.095], [6.226, 4.595, 17.079], [9.794, 7.761, 16.493], [6.487, 1.498, 16.253], [9.612, 10.366, 17.01], [6.364, 5.252, 14.49], [4.401, 6.119, 18.86], [5.861, 9.001, 17.275], [4.889, 1.112, 16.333], [2.378, 3.175, 15.945], [4.481, 8.7, 16.357], [7.46, 2.978, 17.066], [6.348, 9.561, 12.8], [0.847, 8.788, 18.926], [7.947, 5.976, 18.967], [6.193, 3.668, 20.912], [4.547, 0.804, 17.994], [8.376, 10.256, 10.586], [8.372, 8.388, 16.595], [10.17, 1.276, 16.176]]}, "structure_after_r2SCAN": {"cell_angstrom": [10.5, 10.5, 30.0], "elements": "O Si O O O Si Si Si Si O O Si O O Si O O Si O O O Si O O O O O Si Si Si O O O O O Si O Si O Si O O O Si Si O O O Si Si O O Si O Si O O O O O O Si O O Si O O O O O O Si Hf O O Hf O Hf O Hf O O Hf O Hf O O O O O Hf Hf Hf O O Hf O O O Hf O Hf O Hf O O O O Hf Hf Hf Hf O Hf O O O Hf O O O O O Hf O Hf O O O O Hf O O O O Hf O O O O O Hf O O V O O O O O O O O O O O O V V V Mg O O O O O Mg V V", "tags": "0001011010000111101011011110001101000101110000011001111010000110010101112222112111222211111122212211222211112211122221122121221111122111212222111111111111111111111111111", "positions_angstrom": [[9.705, 2.914, 5.501], [5.353, 4.503, 6.912], [2.316, 9.972, 6.025], [6.162, 3.69, 10.797], [0.91, 6.389, 7.841], [9.162, 6.394, 12.071], [5.24, 10.464, 11.97], [0.956, 6.766, 6.242], [1.593, 7.074, 11.861], [6.154, 0.969, 8.107], [7.594, 1.298, 5.939], [10.492, 2.656, 8.651], [0.578, 3.699, 7.556], [7.39, 8.779, 10.141], [4.94, 2.675, 11.102], [1.511, 7.243, 10.246], [1.044, 0.271, 12.721], [9.18, 1.547, 6.277], [5.302, 10.149, 10.366], [6.654, 5.392, 6.532], [1.073, 3.665, 11.801], [2.257, 9.942, 12.018], [1.204, 1.643, 9.029], [9.75, 0.787, 14.434], [8.11, 7.388, 12.888], [2.209, 4.37, 16.977], [9.132, 4.746, 12.198], [7.882, 5.614, 7.538], [3.874, 9.891, 6.562], [2.011, 6.292, 9.027], [0.137, 6.858, 12.518], [6.364, 6.284, 10.17], [5.508, 2.968, 6.394], [2.552, 5.808, 12.17], [10.183, 0.298, 5.928], [0.75, 9.684, 6.491], [4.953, 0.424, 5.859], [7.619, 7.29, 9.776], [9.308, 1.839, 7.876], [2.415, 4.422, 11.333], [10.118, 0.12, 10.358], [3.682, 3.49, 11.685], [0.666, 5.363, 5.419], [6.073, 1.426, 6.541], [3.725, 6.947, 6.724], [9.153, 5.271, 6.693], [5.13, 4.514, 8.533], [2.274, 4.838, 9.745], [9.989, 3.5, 11.56], [10.303, 4.247, 6.234], [4.221, 5.457, 6.267], [9.827, 3.354, 9.95], [0.932, 0.096, 9.468], [8.793, 10.005, 12.496], [6.316, 4.764, 9.617], [3.804, 10.355, 8.126], [9.511, 2.088, 12.23], [2.442, 7.147, 5.788], [4.506, 8.368, 6.487], [0.769, 9.697, 8.124], [0.193, 8.203, 6.025], [7.745, 8.941, 13.278], [2.164, 10.108, 10.416], [7.91, 7.113, 8.188], [4.909, 0.551, 9.076], [2.18, 8.412, 12.51], [7.689, 4.542, 8.759], [4.4, 1.935, 9.759], [3.37, 6.848, 8.321], [3.724, 10.401, 12.505], [8.946, 6.683, 10.511], [9.979, 0.65, 12.817], [0.622, 6.312, 24.025], [0.614, 2.309, 22.457], [0.622, 4.835, 22.641], [4.12, 1.058, 24.037], [7.848, 8.547, 18.424], [2.26, 9.777, 19.0], [2.372, 5.161, 24.457], [0.68, 2.006, 20.305], [0.533, 5.851, 18.816], [1.554, 3.714, 14.501], [5.869, 3.721, 22.931], [5.872, -0.091, 24.464], [0.618, 1.054, 24.037], [7.618, 10.088, 22.643], [9.396, 0.951, 20.56], [2.352, 3.451, 20.776], [2.22, 8.693, 20.778], [2.348, 6.165, 20.534], [5.809, 4.779, 19.104], [4.106, 2.171, 20.365], [7.62, 6.31, 24.028], [4.116, 7.558, 22.45], [0.62, 10.09, 22.636], [9.384, 4.707, 19.258], [2.369, 2.351, 24.412], [7.615, 2.311, 22.452], [2.552, 0.905, 20.28], [9.445, 10.012, 19.085], [5.872, 7.6, 24.405], [7.619, 1.059, 24.036], [4.121, 10.086, 22.648], [2.37, 3.719, 22.936], [9.281, 3.443, 20.812], [2.826, 8.765, 17.126], [5.7, 0.95, 20.309], [4.473, 7.012, 15.535], [5.87, 8.972, 22.933], [9.369, 8.975, 22.922], [5.971, 9.871, 19.012], [2.324, 4.706, 19.027], [0.644, 0.611, 18.782], [4.12, 6.305, 24.032], [2.364, 7.603, 24.402], [9.362, 2.355, 24.413], [7.616, 7.56, 22.442], [0.595, 7.274, 20.322], [9.366, 6.138, 20.696], [9.371, 5.166, 24.455], [4.119, 4.834, 22.642], [1.077, 1.662, 16.32], [9.37, 7.606, 24.392], [4.063, 7.262, 20.351], [4.116, 2.307, 22.452], [2.368, 8.972, 22.928], [8.99, 2.499, 16.389], [3.728, 2.374, 15.635], [7.193, 6.886, 16.181], [6.221, 8.782, 20.678], [7.676, 7.283, 20.295], [9.371, -0.089, 24.453], [5.87, 5.159, 24.456], [7.639, 0.565, 18.847], [4.128, 3.443, 18.854], [7.593, 2.014, 20.319], [2.365, -0.091, 24.456], [4.143, 8.945, 19.298], [7.619, 4.838, 22.64], [0.622, 7.56, 22.439], [5.867, 2.352, 24.406], [9.368, 3.723, 22.936], [7.59, 3.319, 18.76], [9.306, 8.696, 20.726], [5.865, 5.842, 15.727], [5.858, 6.242, 20.56], [7.839, 9.094, 14.888], [0.539, 3.375, 18.902], [4.209, 10.106, 15.247], [5.616, 1.555, 12.09], [5.96, 4.551, 16.924], [9.614, 7.64, 16.428], [6.174, 1.389, 16.242], [9.326, 10.265, 16.925], [6.184, 5.191, 14.329], [4.106, 5.965, 18.749], [5.584, 8.923, 17.136], [4.569, 1.024, 16.281], [2.081, 3.112, 15.86], [4.208, 8.612, 16.217], [7.173, 2.933, 16.876], [6.283, 9.502, 12.772], [0.58, 8.623, 18.822], [7.664, 5.821, 18.841], [5.901, 3.487, 20.781], [4.184, 0.676, 17.927], [8.333, 10.278, 10.471], [8.205, 8.306, 16.5], [9.918, 1.165, 16.089]]}, "run_times": ["melt and quench of 2 cells with the learned potential PET-MAD, 64 runs (169 atoms): 4,422 to 5,879 s each on 4 vCPUs (AMD EPYC).", "r²SCAN relaxation, 128 runs (169 atoms): 109 to 1,428 s each on 16 vCPUs (AMD EPYC, Intel Xeon).", "HSE06 single point, 4 runs (169 atoms): 686 to 1,022 s each on 16 vCPUs (AMD EPYC)."]}